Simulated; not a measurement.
{"formula": "Sr3PtAu", "space_group": "P2_1/c", "property": "plasma frequency and Fermi velocity", "method": {"name": "r²SCAN", "program": "The DFT code and BoltzTraP2 26.3.1", "known_error": "In our tests on 28 metals, its plasma frequencies missed the measured ones by 13% in the median and were mostly too high, most of all in the magnets Fe and FeSn, at 1.7 and 2.6 times the measured."}, "notes": ["BoltzTraP2 interpolated the bands from 700 irreducible k-points. The sums over the Fermi surface are at 300 K, without spin–orbit coupling. The plasma frequency is Drude's, unscreened. All electrons are taken to have one mean free path λ, which isn't calculated. Correlations that make electrons heavier are left out."], "values": {"plasma_frequency_eV": 2.12, "rms_fermi_velocity_1e5_m_per_s": 3.37, "resistivity_times_mean_free_path_1e-16_ohm_m2": 38.9, "lowest_plasma_frequency_eV": 1.78, "highest_plasma_frequency_eV": 2.59, "resistivity_times_mean_free_path_along_best_axis_1e-16_ohm_m2": 27.3, "resistivity_times_mean_free_path_along_worst_axis_1e-16_ohm_m2": 53.0}, "structure": {"cell": {"a": 9.625, "b": 7.818, "c": 9.155, "beta": 107.42}, "sites": [["Sr", "4e", 0.0444, 0.007, 0.2143], ["Sr", "4e", 0.2822, 0.655, 0.1104], ["Sr", "4e", 0.3479, 0.1891, 0.0208], ["Pt", "4e", 0.0506, 0.1704, 0.5174], ["Au", "4e", 0.4056, 0.5297, 0.8362]], "relaxed_in": "r²SCAN", "starting_structure": "a calculated one from the Alexandria database"}, "ground_state": {"method": "r²SCAN", "program": "dft", "energy_above_hull_meV_per_atom": 16, "magnetic_order": "none"}, "notes_on_the_results": {"notes": ["The plasma frequency is 2.59 eV along b, 1.89 normal to the ab plane and 1.78 along a, with a root mean square of 2.12. On their own k-mesh, these sums have 0.50 states per eV and atom at the Fermi level.", "The resistivity times λ is 27.3 × 10⁻¹⁶ Ω m² along b, 46.3 at 16° from the normal to the ab plane and 53.0 at 16° from a, with a harmonic mean of 38.9."]}, "run_times": {"this_property": ["r²SCAN single point with band energies, 7 runs (20 atoms, 72 k-points): from 15 s (bands at 39 k-points) to 2.6 min (bands at 700 k-points) on 16 vCPUs, summing to 8.7 min.", "BoltzTraP2, band interpolation and Boltzmann transport, 4 runs (20 atoms): from 2 s (9 bands, 39 irreducible k-points) to 3 s (10 bands, 700 irreducible k-points) on 4 vCPUs (Intel Xeon), summing to 9 s.", "Together these used 2.3 vCPU-hours."]}}